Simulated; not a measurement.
{"formula": "PbSe", "space_group": "Fm-3m", "property": "the optical frequencies, with the atoms that move in each", "method": {"name": "lattice dynamics at Γ, starting from the crystal as relaxed in BEEF-vdW", "program": "VASP 6.6.1", "run_in": "BEEF-vdW", "as_run": ["VASP calculated the vibrations at Γ from displacements in BEEF-vdW, for the relaxed crystal."], "by_quantity": ["highest phonon at Γ without LO–TO splitting: BEEF-vdW; too near zero to be told from an imaginary frequency"], "in_general": "The harmonic frequencies at the zone centre of the primitive cell are calculated in the ground state's own method and magnetic order, for a metal or an insulator. They leave out the longitudinal shift, anharmonicity and the rest of the zone, so they can't show that a crystal is stable. Against 15 or more crystals' measurements, r²SCAN's and HSE06's highest frequency was typically 2 or 3% off, more if soft. Our DFT code gives the force constants, or VASP the forces on displaced atoms, from which our own scripts take them. The scripts impose the crystal's symmetry and the acoustic sum rule, and find the modes."}, "notes": ["VASP calculated the vibrations at Γ from displacements in BEEF-vdW, for the relaxed crystal."], "caution": "Some of these results are doubtful; see the notes after them.", "structure": {"cell": {"a": 6.279}, "sites": [["Pb", "4a", 0, 0, 0], ["Se", "4b", 0.5, 0.5, 0.5]], "relaxed_in": "BEEF-vdW", "starting_structure": "a measured one from the Crystallography Open Database"}, "values": {"lowest_optical_vibration_at_Γ_in_cm⁻¹": 15, "highest_vibration_at_Γ_without_the_longitudinal_shift_in_cm⁻¹": 15}, "notes_on_the_results": {"notes": ["Optical vibrations at Γ in cm⁻¹: 15 (×3). Its kinetic energy is 72% Se and 28% Pb. In a polar crystal these are the transverse frequencies.", "The lowest frequency is too near zero to tell whether the crystal would distort, since for such a vibration a real one under 20 cm⁻¹ can't be told from an imaginary one.", "Each element's frequency in cm⁻¹, if one of its atoms moved in every primitive cell, all in step, with the other atoms held, as a root mean square over sites and directions: Pb 8 and Se 13. The root mean square of all the frequencies at Γ, with the three acoustic ones as zero, is 11 cm⁻¹."], "on_the_method": {"caveats": ["The lowest frequency is too near zero to tell whether the crystal would distort, since for such a vibration a real one under 20 cm⁻¹ can't be told from an imaginary one."]}}, "run_times": {"this_calculation": ["VASP, BEEF-vdW forces in one displaced cell for Γ phonons, 4 runs (2 atoms): from 33 s (9×9×9 k-mesh) to 69 s (13×13×13 k-mesh) on 16 vCPUs (AMD EPYC), summing to 3.5 min."]}}